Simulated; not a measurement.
{"formula": "Cu2PtSi", "space_group": "Imm2", "property": "electric field gradients and quadrupole couplings", "method": {"name": "r²SCAN", "program": "dft", "known_error": "These runs use's own PAW data, which differ from the ground state's."}, "notes": ["The gradients are for atoms at rest. Vzz is the tensor's principal value of largest size. A coupling is the size of eQVzz/h, for the isotope's tabulated quadrupole moment Q (Stone, IAEA, INDC(NDS)-0833, 2021). A site's number counts its element's sites in the structure's order.", "Spin–orbit coupling is left out, which can move the gradients at and beside Pt. In our tests it moved some heavy elements' by next to nothing, and Bi's in Bi₂Se₃ by over half.", "We haven't compared a gradient at Pt with measurement, so the known error doesn't cover it."], "caution": "Some of these results are doubtful; see the notes after them.", "structure": {"cell": {"a": 3.663, "b": 3.745, "c": 7.36}, "sites": [["Cu", "2a", 0, 0, 0], ["Cu", "2b", 0, 0.5, 0.2407], ["Pt", "2a", 0, 0, 0.485], ["Si", "2b", 0, 0.5, 0.741]], "relaxed_in": "r²SCAN", "starting_structure": "a calculated one from the Alexandria database"}, "values": {"sites": {"Cu1": {"Vzz_1e21_V_per_m2": 3.04, "asymmetry": 0.37, "isotope": "63Cu", "quadrupole_coupling_size_MHz": 16.2, "highest_NQR_line_MHz": 8.26}, "Cu2": {"Vzz_1e21_V_per_m2": -4.75, "asymmetry": 0.22, "isotope": "63Cu", "quadrupole_coupling_size_MHz": 25.3, "highest_NQR_line_MHz": 12.7}, "Pt": {"Vzz_1e21_V_per_m2": -2.99, "asymmetry": 0.92, "Vzz_axis": "along c"}, "Si": {"Vzz_1e21_V_per_m2": 1.11, "asymmetry": 0.43}}}, "ground_state": {"method": "r²SCAN", "program": "dft", "energy_above_hull_meV_per_atom": 81, "magnetic_order": "none"}, "notes_on_the_results": {"notes": ["By Löwdin's projections in the DFT code, Pt's d orbitals hold 9.10 electrons, and dxy + dx²−y² − (dxz + dyz)/2 − dz² is +0.09, with z along the axis of Vzz. These counts move charge from anions to cations, so they compare only between sites with like neighbours, and to about 0.03 electron. A positive imbalance makes Vzz more positive, but uneven p orbitals, which aren't counted, often outweigh it.", "The gradient at Pt is what is left of large parts that cancel.", "At Cu1, Cu2 and Si, a coarser mesh of k-points may change the gradient by up to a quarter, or by 0.04 × 10²¹ V/m² where it is small.", "Where the asymmetry is near 1, Vzz's sign and axis say little."]}, "run_times": {"this_property": ["r²SCAN single point with electric field gradients (4 atoms, 21,296 k-points): 70 s on 16 vCPUs (Intel Xeon).", "r²SCAN single point with electric field gradients on a coarser k-mesh as a check (4 atoms, 8,192 k-points): 2.2 min on 4 vCPUs (Intel Xeon).", "r²SCAN single point (4 atoms, 4,320 k-points): 41 s on 4 vCPUs (AMD EPYC).", "Together these used 30 vCPU-minutes."]}}